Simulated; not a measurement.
{"formula": "FeBrO2", "space_group": "P2/c", "property": "effective masses", "method": {"name": "r²SCAN+U without spin–orbit coupling or phonons, as the bare bands' conductivity masses, averaged over each edge's carriers at 300 K", "program": "The DFT code and BoltzTraP2 26.3.1", "known_error": "We have no test on magnets, whose masses depend strongly on the functional and the U."}, "notes": ["A carrier's mass is the harmonic mean over directions.", "The distance to the next band is the least at one k-point, among the states within 0.1 eV of the edge.", "The moments are held in their order, which a real crystal may have lost at 300 K. Another order, even of nearly the same energy, can halve or double a heavy mass.", "These masses can depend strongly on the U, and with the same U two codes differed by a quarter in one of our tests. Real carriers in such a crystal may hop as small polarons, which are left out.", "The remaining notes are on the crystal's structure and ground state.", "The crystal's structure is within 0.1 Å of space group C2/m.", "In our tests on oxides, the gap in r²SCAN with a U missed measured ones by 0.5 eV on average, and was about as often too wide as too narrow.", "r²SCAN+U can choose the wrong magnetic order, or give one to a crystal that really has none."], "caution": "Some of these results are doubtful; see the notes after them.", "values": {"electron_mass_mₑ": 2.2, "electron_masses_by_direction_mₑ": {"at 7° from [101]": 1.0, "along b": 4.5, "at 2° from [10−1]": 7.4}, "electron_density_of_states_mass_mₑ": 3.0, "effective_density_of_conduction_states_at_300_K_per_cm3": 1.3e+20, "distance_to_the_next_conduction_band_of_its_spin_eV": 0.09, "hole_mass_mₑ": 0.67, "hole_masses_by_direction_mₑ": {"along b": 0.32, "at 16° from the normal to the ab plane": 1.0, "at 16° from a": 2.8}, "hole_density_of_states_mass_mₑ": 0.93, "effective_density_of_valence_states_at_300_K_per_cm3": 2.2e+19, "distance_to_the_next_valence_band_of_its_spin_eV": 0.45}, "structure": {"cell": {"a": 6.418, "b": 3.264, "c": 5.567, "beta": 114.56}, "sites": [["Fe", "2e", 0, 0.2461, 0.25], ["Br", "2f", 0.5, 0.2511, 0.25], ["O", "4g", 0.1584, 0.253, 0.9885]], "relaxed_in": "r²SCAN+U (U = 2.5 eV on Fe)", "starting_structure": "a calculated one from the Alexandria database"}, "ground_state": {"method": "r²SCAN+U", "program": "dft", "energy_above_hull_meV_per_atom": 258, "magnetic_order": "antiferromagnetic"}, "notes_on_the_results": {"notes": ["The gap of these bands, 0.21 eV, is well under HSE06's, 0.84, but HSE06 can overstate the gaps of such compounds, so either may be the nearer.", "The real crystal may be a metal, without these band edges.", "The magnetic cell is twice as large as the crystal's primitive cell. That folds the bands, so the next band can be the same one, brought from another wavevector.", "The remaining notes are on the crystal's structure and ground state.", "The crystal's relaxation began in space group R-3m with 4 atoms in the primitive cell, and didn't keep that symmetry."]}, "run_times": {"this_property": ["r²SCAN+U single point with band energies, 6 runs (16 atoms, 216 k-points, spin-polarised): from 20 s (bands at 72 k-points) to 54 s (bands at 320 k-points) on 16 vCPUs (AMD EPYC), summing to 3.2 min.", "BoltzTraP2, band interpolation and Boltzmann transport (16 atoms, 12 bands, 657 irreducible k-points): 31 s on 4 vCPUs (Intel Xeon).", "Together these used 53 vCPU-minutes."]}}